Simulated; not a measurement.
{"formula": "PaCu4Si3", "space_group": "P4/mmm", "property": "relaxed structure and formation energy", "method": {"name": "r²SCAN", "program": "dft", "known_error": "On compounds of Pa to Cm in our tests, with or without rVV10, it missed over 50 measured formation enthalpies by 0.07 to 0.08 eV per atom and 147 volumes by 2.2% on average. Its competing phases and elements may have used any of our builds. Put on one zero, their energies agreed within 0.13 meV per atom in nine of ten, but about one magnetic run in fifty ended in another state."}, "notes": ["A learned potential took the relaxation's first steps, and DFT finished it. No distortion of lower symmetry was looked for, except any that an order of spins or orbitals brings, so the crystal may be unstable against one.", "The values with spin–orbit coupling rest on a further run, with no atom moved. All the others leave it out. With Pa to Cm we haven't tested the coupling's effect on the formation energy against measurement, and it can differ much between functionals and between programs.", "The hull is built from a list of measured and predicted phases of these elements, in the same method. Most of those were relaxed by a learned potential and then loosely by DFT, which in a few left the potential's cell as it was.", "In our tests the cohesive energies of 22 transition metals missed by 0.4 eV per atom on average, and a compound carries its elements' errors in proportion.", "In our tests the cohesive energies of Th to Cm missed by up to 1 eV per atom.", "The states at the Fermi level are averaged over about 0.1 eV.", "A label such as Si1 counts that element's sites, in the structure's order.", "Our list of phases has no other structure of this formula, so none was compared.", "Few compounds of Pa have been made, so a missing competing phase is likelier than usual.", "Protactinium has no stable isotope, so this crystal is radioactive.", "DFT can miss strong correlation in the 5f bands of protactinium, so the real states at the Fermi level may be quite different."], "values": {"formation_energy_eV_per_atom": -0.311, "energy_above_hull_meV_per_atom": 0, "cohesive_energy_eV_per_atom": 4.81, "band_gap_eV": 0.0, "states_at_fermi_level_per_eV_per_atom": 0.48, "unenhanced_sommerfeld_coefficient_mJ_per_K2_per_mol_of_atoms": 1.14, "density_g_per_cm3": 7.96, "volume_Å3_per_atom": 14.84, "magnetic_order": "none", "formation_energy_with_spin_orbit_eV_per_atom": -0.319, "band_gap_with_spin_orbit_eV": 0.0, "states_at_fermi_level_with_spin_orbit_per_eV_per_atom": 0.48, "dimensions_of_bonding": 3, "is_polar": false, "nearest_neighbours_Å": {"Si–Si": 2.3, "Cu–Si": 2.37, "Pa–Si": 3.04}, "neighbours": {"Pa": "8 Si at 3.04 Å and 8 Cu at 3.15 Å", "Cu": "4 Si (2 at 2.37 and 2 at 2.38 Å), 5 Cu (1 at 2.60 and 4 at 2.82 Å) and 2 Pa at 3.15 Å", "Si1": "8 Cu at 2.38 Å [cube]", "Si2": "1 Si at 2.30 Å, 4 Cu at 2.37 Å and 4 Pa at 3.04 Å"}, "shortest_distances_of_other_pairs_Å": {"Pa–Pa": 3.98}, "lowest_mixture_of_other_formulas": [{"formula": "PaCu2Si2", "space_group": "I4/mmm", "share_of_atoms": 0.625, "formation_energy_eV_per_atom": -0.453, "structure_is_by_analogy": true}, {"formula": "Cu4Si", "space_group": "P2_13", "share_of_atoms": 0.312, "formation_energy_eV_per_atom": -0.081, "structure_is_from": "our own calculations"}, {"formula": "Si", "share_of_atoms": 0.062}], "energy_above_that_mixture_meV_per_atom": -3}, "structure": {"cell": {"a": 3.981, "c": 7.49}, "sites": [["Pa", "1a", 0, 0, 0], ["Cu", "4i", 0, 0.5, 0.3261], ["Si", "1b", 0, 0, 0.5], ["Si", "2h", 0.5, 0.5, 0.1532]], "relaxed_in": "r²SCAN", "before_relaxation": {"source": "a calculated one from the Alexandria database", "space_group": "P4/mmm", "cell": {"a": 4.003, "c": 7.563}, "sites": [["Pa", "1a", 0, 0, 0], ["Cu", "4i", 0, 0.5, 0.3257], ["Si", "1b", 0, 0, 0.5], ["Si", "2h", 0.5, 0.5, 0.1522]]}}, "notes_on_the_results": {"notes": ["The formation energy is relative to tetragonal Pa, fcc Cu and diamond Si.", "No lower state came from starting with parallel or opposed spins. The first, coarse run had moments, which died in the relaxation."]}, "run_times": {"relaxation_and_ground_state": ["The learned potential PET-MAD, first guess at the structure, which DFT may not use (8 atoms): 9 s on 4 vCPUs (Intel Xeon).", "r²SCAN single point, 12 runs: from 10 s (8 atoms, 300 k-points, light settings) to 37 s (16 atoms, 196 k-points, spin-polarised, light settings) on 4 vCPUs (Intel Xeon), summing to 4.2 min.", "r²SCAN single point (16 atoms, 192 k-points, spin-polarised, light settings): 18 s on 16 vCPUs (Intel Xeon).", "r²SCAN relaxation, 2 runs (8 atoms, 300 k-points, spin-polarised, 6 steps): 10 to 15 s each on 16 vCPUs (Intel Xeon).", "r²SCAN single point with band energies (8 atoms, 384 k-points, bands at 175 k-points): 18 s on 4 vCPUs (Intel Xeon).", "r²SCAN single point with density of states (8 atoms, 144 k-points, 1,152-point k-mesh for the density of states): 19 s on 4 vCPUs (Intel Xeon).", "r²SCAN+SOC single point with density of states (8 atoms, 144 k-points, 1,152-point k-mesh for the density of states): 18 s on 16 vCPUs (Intel Xeon).", "Together these used 36 vCPU-minutes."]}}